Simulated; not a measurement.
{"formula": "RbCrUO6", "space_group": "P2_1/c", "property": "relaxed structure and formation energy", "method": {"name": "r²SCAN+U (U = 1 eV on Cr and 1 eV on uranium)", "program": "dft", "known_error": "On oxides and halides of Ce and uranium in our tests, it missed measured formation enthalpies by 0.04 eV per atom on average."}, "notes": ["A learned potential took the relaxation's first steps, and DFT finished it. No distortion of lower symmetry was looked for, except any that an order of spins or orbitals brings, so the crystal may be unstable against one.", "The values with spin–orbit coupling rest on a further run, with no atom moved and the spins started along c. All the others leave it out.", "The hull is built from a list of measured and predicted phases of these elements, in the same method. Most of those were relaxed by a learned potential and then loosely by DFT, which in a few left the potential's cell as it was.", "The energies of the metals with a U, and of O₂, F₂ and Cl₂, each have a shift that is fitted to measured formation enthalpies.", "A label such as O1 counts that element's sites, in the structure's order.", "The formation energy is relative to bcc Rb, Cr's fitted energy, uranium's fitted energy and O₂'s fitted energy.", "Our list of phases has no other structure of this formula, so none was compared.", "Uranium has no stable isotope, so this crystal is radioactive.", "The formation energy isn't corrected for spin–orbit coupling.", "In our tests on oxides, the gap in r²SCAN with a U missed measured ones by 0.5 eV on average, and was about as often too wide as too narrow.", "With spin–orbit coupling a gap in r²SCAN+U is usually too narrow, so it needn't be nearer the real one than the gap without.", "r²SCAN+U can choose the wrong magnetic order, or give one to a crystal that really has none."], "caution": "Some of these results are doubtful; see the notes after them.", "structure": {"cell": {"a": 6.979, "b": 8.331, "c": 10.511, "beta": 105.92}, "sites": [["Rb", "4e", 0.0394, 0.2364, 0.3617], ["Cr", "4e", 0.3849, 0.8578, 0.4441], ["U", "4e", 0.4863, 0.0199, 0.1774], ["O", "4e", 0.1552, 0.6306, 0.9331], ["O", "4e", 0.2221, 0.0617, 0.1204], ["O", "4e", 0.2503, 0.0219, 0.7614], ["O", "4e", 0.4178, 0.7092, 0.7865], ["O", "4e", 0.4592, 0.0611, 0.3957], ["O", "4e", 0.4705, 0.6592, 0.5068]], "relaxed_in": "r²SCAN+U (U = 1 eV on Cr and 1 eV on uranium)", "before_relaxation": {"source": "a measured one from the Crystallography Open Database", "space_group": "P2_1/c", "cell": {"a": 6.868, "b": 8.36, "c": 10.462, "beta": 106}, "sites": [["Rb", "4e", 0.0439, 0.2387, 0.3625], ["Cr", "4e", 0.3862, 0.856, 0.4444], ["U", "4e", 0.4859, 0.0209, 0.178], ["O", "4e", 0.1528, 0.6332, 0.9327], ["O", "4e", 0.2196, 0.0603, 0.1207], ["O", "4e", 0.2486, 0.0176, 0.7599], ["O", "4e", 0.4192, 0.7104, 0.7848], ["O", "4e", 0.456, 0.0614, 0.3944], ["O", "4e", 0.4723, 0.6562, 0.5077]]}}, "values": {"formation_energy_eV_per_atom": -2.614, "energy_above_hull_meV_per_atom": 0, "band_gap_eV": 1.93, "gap_is_direct": false, "least_direct_gap_eV": 1.94, "density_g_per_cm3": 5.33, "volume_Å3_per_atom": 16.33, "magnetic_order": "antiferromagnetic", "kind_of_order_is_decided_in_this_method": true, "net_moment_μB_per_formula_unit": 0.0, "band_gap_with_spin_orbit_eV": 1.76, "dimensions_of_bonding": 3, "is_polar": false, "nearest_neighbours_Å": {"Cr–O": 1.58, "U–O": 1.81, "Rb–O": 2.86}, "neighbours": {"Rb": "11 O at 2.86 to 3.46 Å", "Cr": "5 O (1 at 1.58 and 4 at 1.82 to 1.88 Å) [CrO₅ square pyramid]", "U": "7 O (2 at 1.81 and 5 at 2.31 to 2.38 Å, the nearest two 179° apart) [distorted UO₇ pentagonal bipyramid]", "O1": "1 Cr at 1.58 Å and 3 Rb (1 at 2.98, 1 at 3.20 and 1 at 3.22 Å)", "O2": "1 U at 1.81 Å and 3 Rb (1 at 3.15, 1 at 3.30 and 1 at 3.46 Å)", "O3": "1 U at 1.81 Å and 2 Rb at 2.86 and 2.99 Å", "O4 and O6": "1 Cr at 1.82 Å, 2 U at 2.31 to 2.35 Å and 1 Rb at 3.18 to 3.43 Å", "O5": "2 Cr at 1.86 and 1.88 Å (103° apart), 1 U at 2.38 Å and 1 Rb at 3.20 Å"}, "shortest_distances_of_other_pairs_Å": {"Cr–Cr": 2.92, "Cr–U": 3.32, "U–U": 3.8, "Rb–Cr": 3.86}, "lowest_mixture_of_other_formulas": [{"formula": "Rb2Cr2UO10", "space_group": "P-1", "share_of_atoms": 0.625, "formation_energy_eV_per_atom": -2.289, "structure_is_from": "the Materials Project"}, {"formula": "Rb4U5O17", "space_group": "Pbcn", "share_of_atoms": 0.181, "formation_energy_eV_per_atom": -3.034, "structure_is_from": "the Materials Project"}, {"formula": "CrUO4", "space_group": "Pbcn", "share_of_atoms": 0.167, "formation_energy_eV_per_atom": -3.049, "structure_is_from": "the Materials Project"}, {"formula": "UO3", "space_group": "I4/mmm", "share_of_atoms": 0.028, "formation_energy_eV_per_atom": -3.15, "structure_is_from": "our own calculations"}], "energy_above_that_mixture_meV_per_atom": -41}, "measured": ["Measured at an unlisted temperature: a = 6.868 Å, b = 8.360 Å, c = 10.462 Å and β = 106.00° (Locock et al., Chemistry of Materials, 2004; COD 4001606). The relaxed volume is 1.8% larger. In the measured cell, the relaxed fractional coordinates put every atom within 0.04 Å of its measured place.", "Measured: volume 16.04 Å³/atom (293 K, diffraction)."], "notes_on_the_results": {"notes": ["One compound that might be among its lowest competing phases, Rb₂Cr₂U₂O₁₇ (space group P2_1/c, with 92 atoms in its primitive cell), went uncalculated, so the energy above the hull may be too low.", "The relaxed crystal is itself among the listed phases, one from the Materials Project, and the Materials Project or the COD lists a sample in its space group.", "Occupations of the d and f shells' natural orbitals, out of 1 for each spin, with U = 1 eV on Cr and 1 eV on uranium: Cr, majority 0.97, 0.46, 0.44, 0.43, 0.39 and minority 0.39, 0.37, 0.35, 0.34, 0.17; U, 0.56, 0.25, 0.24, 0.10, 0.08, 0.04, 0.03 in both spins.", "The electrons with a U may settle in several states, and this is the lowest that a search found in this cell.", "The band gap is indirect, from the zone-boundary point k = (0, 0, 0.5) to the zone-boundary point k = (0.5, 0.5, −0.5). The least direct gap lies at the zone-boundary point k = (0.5, 0.5, −0.5). Here k is in the reciprocal axes of the conventional cell.", "Its band edges weren't searched for again with spin–orbit coupling, so its gap with that may be too wide."]}, "run_times": {"relaxation_and_ground_state": ["The learned potential PET-OMat, first guess at the structure, which DFT may not use (36 atoms): 13 s on 4 vCPUs (AMD EPYC).", "r²SCAN+U single point, 22 runs: from 17 s (36 atoms, 24 k-points, light settings) to 1.8 min (36 atoms, 72 k-points, spin-polarised) on 16 vCPUs (AMD EPYC), summing to 21 min.", "r²SCAN+U search for the lowest filling of the orbitals, 2 runs (36 atoms, 6 k-points, spin-polarised, light settings): 36 s to 4.7 min each on 4 vCPUs (AMD EPYC).", "r²SCAN+U relaxation (36 atoms, 24 k-points, spin-polarised, 8 steps): 4.4 min on 16 vCPUs (AMD EPYC).", "r²SCAN+U single point with band energies, 3 runs (36 atoms, spin-polarised): from 46 s (12 k-points, bands at 14 k-points) to 4.6 min (72 k-points, bands at 95 k-points) on 16 vCPUs (AMD EPYC), summing to 7.5 min.", "r²SCAN+U+SOC single point with band energies (36 atoms, 12 k-points, bands at 14 k-points): 6.0 min on 16 vCPUs (AMD EPYC).", "Together these used 11 vCPU-hours."]}}